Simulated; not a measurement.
{"formula": "MgGaAlTe4", "space_group": "I-4", "property": "phonon spectrum", "method": {"name": "harmonic phonons by finite displacements in r²SCAN+rVV10", "program": "The DFT code for the forces and phonopy 4.13 for the interpolation, with our own scripts for the force constants and sums", "known_error": "In our tests of r²SCAN on insulators without moments, the highest optical frequency at Γ, without any longitudinal shift, was typically 1.3% from the measured one (91 crystals) and the entropy at 298 K 1.2% (62), with nine in ten within about 6 and 4%, but one soft polar mode was 30% too low."}, "notes": ["The force constants are from frozen waves at 4 distinct wavevectors, on a superlattice that is at least 12 Å across.", "The LO–TO splitting is from Born charges and ε∞ found by perturbation theory with r²SCAN.", "The optical frequencies at Γ are without the shift of the longitudinal modes.", "The sums over the modes are given whether or not the crystal survives to each temperature, and leave out anharmonicity and thermal expansion.", "An instability between the calculated wavevectors could be missed, as could a weak one to a uniform strain.", "The Debye temperature is that of a Debye spectrum with the same mean frequency, and can lie far from the usual one, which rests on the sound waves.", "The dispersion's lines are in the reciprocal axes of the conventional cell, and run from Γ up to the wave that doubles the primitive cell. A point with * is interpolated, which is least sure for the lowest branches, and can make a real mode imaginary. At ζ = 0 the longitudinal modes have their shift for that direction.", "Wavevectors q are in the reciprocal axes of the conventional cell.", "The values leave out spin–orbit coupling.", "The remaining notes are on the crystal's structure and ground state.", "The gap in r²SCAN+rVV10 is typically 20 to 30% too narrow, by our tests.", "With spin–orbit coupling a gap in r²SCAN+rVV10 is usually too narrow, so it needn't be nearer the real one than the gap without."], "values": {"has_imaginary_modes": false, "highest_frequency_cm-1": 343, "optical_frequencies_at_gamma_cm-1": [60, 60, 83, 83, 85, 92, 98, 128, 143, 180, 204, 204, 245, 245, 251, 300, 300, 326], "highest_longitudinal_frequency_at_gamma_cm-1": 343, "frequencies_at_zone_boundary_cm-1": {"q = (1/2, 1/2, 0)": [35, 43, 46, 49, 56, 57, 77, 79, 93, 118, 132, 139, 182, 206, 211, 247, 248, 258, 302, 317, 325], "q = (1/2, 0, 1/2)": [36, 44, 55, 60, 65, 74, 75, 86, 94, 103, 120, 137, 179, 207, 209, 245, 248, 258, 306, 310, 320], "q = (0, 0, 1)": [48, 48, 57, 57, 64, 67, 67, 73, 75, 97, 127, 145, 193, 204, 204, 246, 246, 251, 315, 315, 342]}, "dispersion_cm-1": {"(ζ, 0, 0)": {"ζ = 0": [0, 0, 0, 60, 60, 83, 83, 85, 92, 98, 128, 143, 180, 204, 209, 245, 251, 259, 300, 315, 326], "ζ = 1/4*": [26, 30, 37, 57, 66, 72, 80, 88, 93, 98, 126, 141, 178, 206, 208, 245, 249, 259, 302, 314, 321], "ζ = 1/2*": [40, 43, 52, 58, 64, 75, 80, 86, 89, 103, 122, 136, 179, 207, 209, 245, 249, 258, 305, 313, 317], "ζ = 3/4*": [45, 47, 57, 60, 66, 71, 73, 75, 80, 103, 126, 138, 186, 206, 207, 248, 249, 253, 310, 313, 331], "ζ = 1": [48, 48, 57, 57, 64, 67, 67, 73, 75, 97, 127, 145, 193, 204, 204, 246, 246, 251, 315, 315, 342]}, "(ζ, ζ, 0)": {"ζ = 0": [0, 0, 0, 60, 60, 83, 83, 85, 92, 98, 128, 143, 180, 204, 209, 245, 251, 259, 300, 315, 326], "ζ = 1/8*": [17, 22, 30, 60, 62, 75, 81, 88, 92, 98, 128, 142, 179, 204, 209, 245, 250, 259, 301, 314, 323], "ζ = 1/4*": [31, 42, 47, 57, 58, 66, 77, 85, 91, 103, 129, 140, 179, 206, 209, 246, 249, 257, 304, 313, 320], "ζ = 3/8*": [37, 46, 48, 52, 59, 62, 68, 85, 91, 113, 132, 139, 181, 207, 210, 247, 250, 256, 304, 315, 322], "ζ = 1/2": [35, 43, 46, 49, 56, 57, 77, 79, 93, 118, 132, 139, 182, 206, 211, 247, 248, 258, 302, 317, 325]}, "(0, 0, ζ)": {"ζ = 0": [0, 0, 0, 60, 60, 83, 83, 86, 94, 98, 128, 143, 192, 204, 204, 245, 245, 254, 300, 300, 343], "ζ = 1/4*": [16, 16, 24, 60, 60, 81, 81, 82, 89, 100, 130, 142, 192, 204, 204, 245, 245, 254, 302, 302, 343], "ζ = 1/2*": [30, 30, 46, 60, 60, 75, 75, 75, 82, 101, 130, 142, 193, 204, 204, 246, 246, 253, 307, 307, 342], "ζ = 3/4*": [42, 42, 58, 58, 63, 69, 70, 70, 77, 100, 128, 144, 193, 204, 204, 246, 246, 252, 312, 312, 342], "ζ = 1": [48, 48, 57, 57, 64, 67, 67, 73, 75, 97, 127, 145, 193, 204, 204, 246, 246, 251, 315, 315, 342]}}, "density_of_states": {"bin_width_cm-1": 20, "percent_of_modes": [0, 5, 14, 15, 9, 4, 9, 1, 1, 4, 10, 0, 14, 0, 0, 10, 4, 0]}, "mean_frequency_cm-1": 154, "mean_frequency_by_element_cm-1": {"Mg": 227, "Ga": 160, "Al": 283, "Te": 101}, "debye_temperature_of_the_mean_frequency_K": 294, "widest_gap_cm-1": 41, "branch_groups": [{"branches": 12, "range_cm-1": [0, 145], "kinetic_energy_percent": {"Te": 86}}, {"branches": 1, "range_cm-1": [178, 193], "kinetic_energy_percent": {"Ga": 63, "Te": 37}}, {"branches": 2, "range_cm-1": [204, 211], "kinetic_energy_percent": {"Ga": 67, "Te": 30}}, {"branches": 3, "range_cm-1": [245, 259], "kinetic_energy_percent": {"Mg": 82, "Te": 13}}, {"branches": 3, "range_cm-1": [300, 343], "kinetic_energy_percent": {"Al": 85, "Te": 10}}], "zero_point_energy_meV_per_atom": 28.5, "vibrational_free_energy_meV_per_atom": {"50 K": 27, "100 K": 21, "200 K": -3, "298 K": -38, "600 K": -189, "1000 K": -449}, "vibrational_entropy_J_per_K_mol_atoms": {"50 K": 7.0, "100 K": 16.2, "200 K": 29.8, "298 K": 38.9, "600 K": 55.8, "1000 K": 68.4}, "isochoric_heat_capacity_J_per_K_mol_atoms": {"50 K": 10.1, "100 K": 16.7, "200 K": 21.9, "298 K": 23.5, "600 K": 24.6, "1000 K": 24.8}, "isochoric_specific_heat_at_298_K_J_per_g_K": 0.26, "mean_on_site_force_constant_N_per_m": {"Mg": 80, "Ga": 125, "Al": 138, "Te": 107}, "rms_displacement_along_one_axis_at_298_K_Å": {"Mg": 0.132, "Ga": 0.123, "Al": 0.115, "Te": 0.118}, "rms_displacement_along_one_axis_at_0_K_Å": {"Mg": 0.063, "Ga": 0.047, "Al": 0.055, "Te": 0.042}, "rms_displacement_by_axis_at_298_K_Å": {"Mg": {"c": 0.14, "perpendicular to c": 0.128}, "Ga": {"c": 0.112, "perpendicular to c": 0.128}, "Al": {"c": 0.114, "perpendicular to c": 0.115}, "Te": {"c": 0.118, "perpendicular to c": 0.119}}}, "structure": {"cell": {"a": 6.183, "c": 11.766}, "sites": [["Mg", "2a", 0, 0, 0], ["Ga", "2c", 0, 0.5, 0.25], ["Al", "2b", 0, 0, 0.5], ["Te", "8g", 0.2291, 0.2472, 0.6358]], "relaxed_in": "r²SCAN+rVV10", "starting_structure": "a calculated one from the Open Quantum Materials Database"}, "ground_state": {"method": "r²SCAN+rVV10", "program": "dft", "energy_above_hull_meV_per_atom": 2, "magnetic_order": "none"}, "notes_on_the_results": {"notes": ["The zone's boundary is listed only where a wave doubles the cell. The softest mode there has 76% of its kinetic energy on Te and 16% on Ga."]}, "run_times": {"this_property": ["r²SCAN+rVV10 single point, 13 runs (7 atoms, 128 k-points): 12 to 23 s each on 4 vCPUs (AMD EPYC), summing to 4.1 min.", "r²SCAN+rVV10 single point, 38 runs (14 atoms, 64 k-points): 10 to 32 s each on 16 vCPUs, summing to 9.8 min.", "r²SCAN DFPT permittivity and Born charges with their ground state (7 atoms, 75 k-points, 7×7×7 k-mesh for the density and further k-points of its own for the field's response): 69 s on 16 vCPUs (Intel Xeon).", "phonopy, phonon spectrum and thermal properties from given force constants (7 atoms): 3 s on 4 vCPUs (AMD EPYC).", "phonopy, phonon density of states from given force constants (7 atoms): 3 s on 4 vCPUs (AMD EPYC).", "phonopy, phonon dispersion from given force constants (7 atoms): 2 s on 4 vCPUs (AMD EPYC).", "Together these used 3.2 vCPU-hours."]}}